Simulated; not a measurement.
{"formula": "KGeO(PO4)", "space_group": "Pna2_1", "property": "point defect", "of": {"defect": "interstitial K"}, "method": {"name": "HSE06 supercell at one k-point, with the atoms held where r²SCAN left them after a search in PBEsol, and corrected for its size", "program": "VASP 6.6.1, with our DFT code for the band gap and the permittivities, and pydefect 0.10.1 for the correction"}, "notes": ["Charges from +1 to −1 were calculated, in a supercell of 128 atoms whose images lie 11.9 Å apart. There, at one mean-value k-point, away from Γ, VASP relaxed six defect structures with PBEsol, and then, with r²SCAN, the best at each charge that the defect held. A relaxation stops, often at its first step in the second functional, once it is predicted to gain under 4 meV more in the first or 8 meV in the second, and that gain is counted. One that runs out of steps may have up to 50 meV left. The size correction (after Kumagai and Oba) uses a static permittivity of 7.8 to 8.9 by axis.", "Only its likeliest places were calculated, so a lower one may have been missed. Only the nearest neighbours are listed, so longer bonds may be left out.", "The remaining notes are on the crystal's structure and ground state.", "The gap in r²SCAN is typically 20 to 30% too narrow, by our tests."], "caution": "Some of these results are doubtful; see the notes after them.", "values": {"host_band_gap_eV": 5.64, "stable_charges": [1, 0], "further_charges_may_be_stable": true, "transition_levels": [{"charges": "+1/0", "above_valence_band_eV": null, "below_conduction_band_eV": null}]}, "structure": {"cell": {"a": 12.619, "b": 6.305, "c": 10.069}, "sites": [["K", "4a", 0.1087, 0.1889, 0], ["K", "4a", 0.1192, 0.779, 0.253], ["Ge", "4a", 0.1294, 0.498, 0.5641], ["Ge", "4a", 0.2489, 0.754, 0.8131], ["P", "4a", 0.0024, 0.6668, 0.8144], ["P", "4a", 0.1799, 0.0037, 0.5623], ["O", "4a", 0.0141, 0.4831, 0.4336], ["O", "4a", 0.0172, 0.5262, 0.6899], ["O", "4a", 0.0986, 0.812, 0.837], ["O", "4a", 0.0957, 0.1933, 0.2912], ["O", "4a", 0.1098, 0.1961, 0.5934], ["O", "4a", 0.109, 0.8115, 0.5323], ["O", "4a", 0.2235, 0.4668, 0.4302], ["O", "4a", 0.2298, 0.5465, 0.6881], ["O", "4a", 0.243, 0.46, 0.1773], ["O", "4a", 0.2456, 0.5413, 0.9432]], "relaxed_in": "r²SCAN", "starting_structure": "a measured one from the Crystallography Open Database"}, "ground_state": {"method": "r²SCAN", "program": "our DFT code", "energy_above_hull_meV_per_atom": 0, "magnetic_order": "none"}, "notes_on_the_results": {"notes": ["VASP then ran HSE06 on two of the defect's structures and on the perfect cell, with the atoms held. Those are the states that were stable in r²SCAN or might become so, and the hybrid hasn't tested any other charge. The valence-band top is the perfect cell's highest level, moved by r²SCAN's step from its k-point to the true top, and the gap of 5.6 eV is HSE06's by our DFT code.", "As the Fermi level rises through the gap, the defect's charge goes from +1 to 0. (+1/0) isn't settled: at a charge of 0, the study in r²SCAN, with self-interaction taken out, traps its electron, and the hybrid binds it less than that study does, and by under 0.6 eV if at all, on a structure from that study. It isn't known whether the defect can turn negative.", "Counting from the valence-band top, the study from r²SCAN's energies, in the same gap, has (+1/0) at 4.60 eV. That study's energy at a charge of 0 isn't plain r²SCAN's, whose self-interaction tends to spread a carrier. The trapped electron's energy is taken from its orbital, as calculated in the same structure without that carrier. Not all of that study's levels are settled.", "At a charge of +1, it has 6 O at 2.65 to 2.82 Å and 2 K at 2.82 Å, and one K atom has moved 1.6 Å away from it.", "With self-interaction taken out, the study in r²SCAN traps an electron 1.04 eV from the conduction-band bottom, at a charge of 0. Methods can differ by half an eV or more on such a carrier, even on one structure.", "These further numbers aren't settled. A state at a charge of 0 isn't counted, since a carrier is bound less than in r²SCAN with its self-interaction taken out. If it is counted, then by HSE06's own states, at +1 and 0, (+1/0) lies 0.33 eV below the conduction-band bottom.", "No starting structure put a second electron into the first one's distortion, so a state with two may lie lower than any here, which would deepen its level or add one.", "HSE06 often makes so wide a gap too narrow, by a few tenths of an eV or, in the widest, by over 2 eV, so levels may lie further from one edge or both than is given, and one just inside the true gap may be missed."], "on_the_method": {"known_error": "This sort of defect wasn't checked systematically, but donors' levels deeper than 0.1 eV were 0.3 eV from measured ones on average, and anion vacancies' 0.5 eV."}}, "run_times": {"this_property": ["Our DFT code, r²SCAN single point (64 atoms, 12 k-points): 59 s on 4 vCPUs (Intel Xeon).", "Our DFT code, HSE06 single point (64 atoms, 12 k-points): 2.4 min on 32 vCPUs (AMD EPYC).", "Our DFT code, r²SCAN single point with band energies (64 atoms, 45 k-points, bands at 4 k-points): 45 s on 16 vCPUs (Intel Xeon).", "Our DFT code, r²SCAN DFPT Γ-point phonons, permittivity and Born charges with their ground state (64 atoms, 12 k-points, further k-points of its own for the field's response): 5.9 min on 16 vCPUs (Intel Xeon).", "pydefect, finite-size charge corrections, 14 runs: 2 to 4 s each on 4 vCPUs, summing to 36 s.", "Its runs, timed or not, include those on the perfect crystal, and the semilocal search for the defect's structures."]}}